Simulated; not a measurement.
{"formula": "ZnTiTeO6", "space_group": "P-31c", "property": "effective masses", "method": {"name": "r²SCAN without spin–orbit coupling or phonons, as the bare bands' conductivity masses, averaged over each edge's carriers at 300 K", "program": "The DFT code and BoltzTraP2 26.3.1", "known_error": "We have no test on bands as narrow as its holes', whose masses depend strongly on the functional, and whose real carriers often hop as small polarons, while in our tests the electrons' masses of 12 semiconductors were 8% off HSE06's."}, "notes": ["A carrier's mass is the harmonic mean over directions.", "The distance to the next band is the least at one k-point, among the states within 0.1 eV of the edge.", "Coordinates of k are in the reciprocal axes of the conventional cell.", "The remaining notes are on the crystal's structure and ground state.", "The gap in r²SCAN is typically 20 to 30% too narrow, by our tests."], "caution": "Some of these results are doubtful; see the notes after them.", "structure": {"cell": {"a": 5.08, "c": 8.959}, "sites": [["Zn", "2b", 0, 0, 0], ["Ti", "2c", "1/3", "2/3", 0.25], ["Te", "2d", "2/3", "1/3", 0.25], ["O", "12i", 0.0056, 0.3578, 0.6334]], "relaxed_in": "r²SCAN", "starting_structure": "a calculated one from the Alexandria database"}, "values": {"electron_mass_mₑ": 1.1, "electron_masses_by_direction_mₑ": {"in the ab plane": 0.79, "along c": 4.9}, "electron_density_of_states_mass_mₑ": 1.3, "effective_density_of_conduction_states_at_300_K_per_cm3": 3.9e+19, "conduction_bottom_at": "Γ", "distance_to_the_next_conduction_band_eV": 0.0, "hole_mass_mₑ": 5.3, "hole_masses_by_direction_mₑ": {"in the ab plane": 6.0, "along c": 4.3}, "hole_density_of_states_mass_mₑ": 20, "effective_density_of_valence_states_at_300_K_per_cm3": 2.3e+21, "valence_top_at": "near k = (0.51, −0.03, 0.26)", "distance_to_the_next_valence_band_eV": 0.0}, "ground_state": {"method": "r²SCAN", "program": "dft", "energy_above_hull_meV_per_atom": 44, "magnetic_order": "none"}, "notes_on_the_results": {"notes": ["The valence band comes within 0.02 eV of its top at a point near k = (0.37, 0, 0) too.", "HSE06 puts the valence top near k = (0.25, 0, 0), so the holes' masses may differ from these."]}, "run_times": {"this_property": ["r²SCAN single point with band energies, 3 runs (18 atoms, 48 k-points): from 7 s (bands at 1 k-point) to 13 s (bands at 35 k-points) on 4 vCPUs (AMD EPYC), summing to 32 s.", "r²SCAN single point with band energies, 4 runs (18 atoms, 48 k-points): from 15 s (bands at 264 k-points) to 20 s (bands at 320 k-points) on 16 vCPUs (AMD EPYC), summing to 69 s.", "BoltzTraP2, band interpolation and Boltzmann transport (18 atoms, 7 bands, 553 irreducible k-points): 38 s on 4 vCPUs (AMD EPYC).", "Together these used 23 vCPU-minutes."]}}